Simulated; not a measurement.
{"title": "B(C₂H₅)₃(g) + H* → B(C₂H₅)₂* + C₂H₆(g), at a surface In atom on H-covered InN(0001)", "sort": "exchange with a surface group", "process": "epitaxy on InN from the vapour, or its doping, pretreatment or contamination", "equation": "B(C₂H₅)₃(g) + H* → B(C₂H₅)₂* + C₂H₆(g)", "surface": "H-covered InN(0001): the face that ends in In. Three top atoms in four bear H. The site is a surface In atom. In the equation, * marks a group on the surface.", "molecules": ["triethylborane"], "series": [{"series": "exchange with a surface group, as the reaction changes (crystal: InN; face: (0001); cover of the other sites: H; at a surface In atom, with one top atom in four uncovered)", "what_changes": "the reaction", "here": "B(C₂H₅)₃(g) + H* → B(C₂H₅)₂* + C₂H₆(g)"}, {"series": "exchange with a surface group, as the crystal changes (reaction: B(C₂H₅)₃(g) + H* → B(C₂H₅)₂* + C₂H₆(g); face: (0001); cover of the other sites: H)", "what_changes": "the crystal", "here": "InN, at a surface In atom, with one top atom in four uncovered"}, {"series": "exchange with a surface group, as the face changes (reaction: B(C₂H₅)₃(g) + H* → B(C₂H₅)₂* + C₂H₆(g); crystal: InN; cover of the other sites: H)", "what_changes": "the face", "here": "(0001), at a surface In atom, with one top atom in four uncovered"}], "method": {"slab": "The slab has 8 atomic layers, and was built at the bulk's r²SCAN+rVV10 lattice constants. Its lowest two layers are held, as is the underside's ending of H on three dangling bonds in four and BF₃ on the fourth. The top's reconstruction and cover were chosen, and weren't tested against others. For this record DFT relaxed all but the 45 held atoms of the slab's 126 (In₄₈B₃N₄₈H₁₈F₉), in a periodic cell of 12.25 by 12.25 Å at 120° (1.30 nm²) that is 30 Å high.", "dft": "Plane-wave PAW DFT in our DFT code, with a cutoff of 570 eV (around which the plane waves fade out), a 2×2 mesh of k-points shifted from Γ by 0.5 and 0.5 of a step, Gaussian smearing of 0.02 eV and a dipole correction. Each gas is one molecule in a box, at the same cutoff. Structures were converged on r²SCAN+rVV10's own forces, to 0.03 eV/Å unless a doubt says otherwise, by our optimiser, in which a learned potential only chooses the next point. Each energy is then a single point with a search for lower electronic states, magnetic ones included. The values in HSE06-D3(BJ), rev-vdW-DF2 and RPBE are such single points on r²SCAN+rVV10's structures, and not those methods' own minima or saddles. RPBE has no dispersion term, so can put a state that dispersion binds, as it does a large adsorbed molecule, far too high.", "search": "Paths were searched with the potential PET-MAD (PET-MAD-S 1.6, learned from r²SCAN without spin), with D3(BJ) added. From 1 choice of reacting atoms it relaxed 112 poses with the bonds half made, tried to climb from 16 of them to saddles, and drove the bonds from 10 other starts, and found 26 paths, repeats included. 6 of the lowest paths were then tried in DFT. The record gives one that runs downhill from the gas if there is one, and otherwise the lowest, preferring those without side reactions. Each saddle has a negative curvature in DFT, and was followed down on both sides. A lower path, or another reaction altogether, may exist. Any barrier between the gas and the path's start wasn't searched for in DFT.", "zero_point_terms": "They are harmonic, from the vibrations of 19 atoms at and around the reacting bonds, with all the others held. Each is for r²SCAN+rVV10's own states, and needn't suit a method whose value is between others. None is given for a value whose free molecule isn't wholly among those atoms.", "warnings": "The optimiser's points go through the program's interface for dynamics, which can warn of a trajectory's energy whenever the search jumps to an unrelated structure. A real change of electronic state at a given structure shows against its single point, and is then listed as a doubt."}, "known_errors": ["This sort of step hasn't been checked against measurements. Where 17 of our saddles' energies from the gas were set against experiments, mostly for small molecules on silicon and metals, r²SCAN+rVV10 was off by 0.38 eV on average (70% of their mean size), and too low in 16. On the same structures the error was 0.30 eV (55%) in rev-vdW-DF2, 0.28 eV (51%) in RPBE.", "In 94 random steps of this kind, a second search with two to four times the tries found a path more than 0.1 eV lower, or one with no barrier, in 6, where barriers averaged 1.0 eV. Six slower ones hadn't ended, and neither search can find a mechanism that wasn't among its routes.", "On our structures, mostly of non-metals, VASP's single points repeated 133 of r²SCAN+rVV10's barriers to 0.008 eV on average (1% of their mean size), and 159 reaction energies to 0.012 eV (1%). A finer k-mesh moved such values by under 0.01 eV on average (under 1%), and by 0.17 eV at most.", "Energies are electronic ones, extrapolated to no smearing, with no zero-point, thermal or entropy terms and no spin–orbit coupling. They hold for this slab and coverage, and the slab's size wasn't varied for this case."], "reacting_bonds": {"site_and_mechanism": "the molecule's C atom bonds to the surface group's H atom, and the rest of the molecule stays on the surface", "bonds_to_form": ["C128–H125"], "bonds_to_break": ["B127–C128", "In6–H125"], "pairs_that_the_search_drew_together": ["B127–In6"]}, "outcome": "One saddle was found on the path.", "values": [{"quantity": "barrier", "definition": "The energy of the saddle less that of the path's start.", "eV": {"r²SCAN+rVV10": 0.88, "HSE06-D3(BJ)": 0.92, "rev-vdW-DF2": 0.82, "RPBE": 0.9}, "agreement": "The slab's 3 methods with dispersion span 0.10 eV, or 11% of r²SCAN+rVV10's value.", "zero_point_term_to_add_eV": {"r²SCAN+rVV10": 0.03}}, {"quantity": "saddle's energy from the gas", "definition": "The energy of the saddle less that of the reactants apart. It's negative where the saddle lies below the gas's level.", "eV": {"r²SCAN+rVV10": 0.16, "HSE06-D3(BJ)": 0.04, "rev-vdW-DF2": 0.23, "RPBE": 1.41}, "agreement": "The slab's 3 methods with dispersion agree on the sign, and span 0.19 eV, or 119% of r²SCAN+rVV10's value. RPBE, without dispersion, has the same sign as r²SCAN+rVV10."}, {"quantity": "reverse barrier", "definition": "The energy of the saddle less that of the path's end.", "eV": {"r²SCAN+rVV10": 0.62, "HSE06-D3(BJ)": 0.64, "rev-vdW-DF2": 0.63, "RPBE": 1.14}, "agreement": "The slab's 3 methods with dispersion span 0.02 eV, or 3% of r²SCAN+rVV10's value.", "zero_point_term_to_add_eV": {"r²SCAN+rVV10": 0.0}}, {"quantity": "largest rise", "definition": "Each method's own largest rise from one state to a later one, between the reactants and the products, among the states that it calculated. In r²SCAN+rVV10 it's from the path's start to the saddle.", "eV": {"r²SCAN+rVV10": 0.88, "HSE06-D3(BJ)": 0.92, "rev-vdW-DF2": 0.82, "RPBE": 1.41}, "agreement": "The slab's 3 methods with dispersion span 0.10 eV, or 11% of r²SCAN+rVV10's value.", "zero_point_term_to_add_eV": {"r²SCAN+rVV10": 0.03}}, {"quantity": "adsorption energy", "definition": "The energy of the path's start less that of the reactants apart. It's negative where the gas binds, before it reacts. Only places near the reacting sites were searched.", "eV": {"r²SCAN+rVV10": -0.72, "HSE06-D3(BJ)": -0.88, "rev-vdW-DF2": -0.59, "RPBE": 0.51}, "agreement": "The slab's 3 methods with dispersion agree on the sign, and span 0.29 eV, or 40% of r²SCAN+rVV10's value. RPBE, without dispersion, has the opposite sign to r²SCAN+rVV10."}, {"quantity": "reaction energy", "definition": "The energy of the products apart less that of the reactants apart. It's negative where the step releases energy. The surface after was relaxed from this path's end, and may not be in its lowest form.", "eV": {"r²SCAN+rVV10": -0.27, "HSE06-D3(BJ)": -0.38, "rev-vdW-DF2": -0.24, "RPBE": 0.14}, "agreement": "The slab's 3 methods with dispersion agree on the sign, and span 0.14 eV, or 52% of r²SCAN+rVV10's value. RPBE, without dispersion, has the opposite sign to r²SCAN+rVV10."}, {"quantity": "reaction energy to the lowest product found", "definition": "The same equation's energy, to the lowest product of a separate search over sites and conformers, which a learned potential proposed and DFT relaxed. No path to that product was calculated. This case's series take this value. In it In6 is bonded to N20, N17, N16 and B127; B127 is bonded to H126, C142, C135 and In6.", "eV": {"r²SCAN+rVV10": -0.62, "HSE06-D3(BJ)": -0.69, "rev-vdW-DF2": -0.61, "RPBE": -0.1}, "agreement": "The slab's 3 methods with dispersion agree on the sign, and span 0.08 eV, or 13% of r²SCAN+rVV10's value. RPBE, without dispersion, has the same sign as r²SCAN+rVV10."}, {"quantity": "reaction energy before anything leaves", "definition": "The energy of the path's end less that of the reactants apart.", "eV": {"r²SCAN+rVV10": -0.45, "HSE06-D3(BJ)": -0.6, "rev-vdW-DF2": -0.4, "RPBE": 0.27}, "agreement": "The slab's 3 methods with dispersion agree on the sign, and span 0.20 eV, or 44% of r²SCAN+rVV10's value. RPBE, without dispersion, has the opposite sign to r²SCAN+rVV10."}, {"quantity": "desorption energy of what leaves", "definition": "The energy of the products apart less that of the path's end. It includes the surface's relaxation afterwards, and no barrier to it was searched for.", "eV": {"r²SCAN+rVV10": 0.19, "HSE06-D3(BJ)": 0.22, "rev-vdW-DF2": 0.17, "RPBE": -0.13}, "agreement": "The slab's 3 methods with dispersion agree on the sign, and span 0.05 eV, or 26% of r²SCAN+rVV10's value. RPBE, without dispersion, has the opposite sign to r²SCAN+rVV10.", "zero_point_term_to_add_eV": {"r²SCAN+rVV10": -0.03}}], "rate_constants": {"about": "log₁₀ of rates in s⁻¹ over one saddle at one site, by harmonic transition-state theory. Each takes its method's energies, and r²SCAN+rVV10's quantum vibrations of the atoms that the zero-point terms cover, with those under 50 cm⁻¹ raised to that. The spread is that of the methods with dispersion. It isn't the whole error, since tunnelling, other paths, anharmonic motion and the other atoms' entropy are left out. None is given where a barrier is too low for the theory, or from a molecule that the method binds by under 3kT. They haven't been checked against measurements, and aren't rates of growth or etching.", "tables": [{"of": "From the path's start over the saddle. The molecule can desorb instead, so this doesn't rank gases by how readily they react.", "rates": [{"celsius": 400, "log10_per_second": {"r²SCAN+rVV10": 6.0, "HSE06-D3(BJ)": 5.8, "rev-vdW-DF2": 6.5, "RPBE": null}, "spread_in_decades": 0.7}, {"celsius": 550, "log10_per_second": {"r²SCAN+rVV10": 7.3, "HSE06-D3(BJ)": 7.1, "rev-vdW-DF2": 7.7, "RPBE": null}, "spread_in_decades": 0.6}, {"celsius": 700, "log10_per_second": {"r²SCAN+rVV10": 8.2, "HSE06-D3(BJ)": 8.0, "rev-vdW-DF2": 8.5, "RPBE": null}, "spread_in_decades": 0.5}]}, {"of": "Backwards from the path's end over the saddle. The molecule can desorb instead, so this doesn't rank gases by how readily they react.", "rates": [{"celsius": 400, "log10_per_second": {"r²SCAN+rVV10": null, "HSE06-D3(BJ)": 6.2, "rev-vdW-DF2": null, "RPBE": null}}]}]}, "states": {"about": "All of these are r²SCAN+rVV10's, unless a key names another method. An atom's number is its place in the cell, and a bonded neighbour is any atom within about 1.3 times the sum of the covalent radii, which at a saddle can be a mere contact. Energies count from the surface before the step, with any arriving gas far away. An imaginary wavenumber is from DFT's curvature along a direction that the optimiser's model gave, so its size is a lower limit. Stiff vibrations are the harmonic ones above 1300 cm⁻¹, of the atoms around the reacting bonds alone. A slab's gap and edges are those of the whole thin slab at its k-points, surface states and underside included, so they aren't the material's own. Those points omit Γ, so they can overstate even the slab's gap, and serve only to compare states. Where a molecule has no bound empty level, its LUMO is a state of its box. The dipole is the whole cell's, and is positive where its positive end is on top.", "in_order": [{"state": "the surface before the step", "is": "a minimum", "lengths_Å": {"In6–H125": 1.73}, "stiff_vibrations_per_cm": [1778], "bonded_neighbours_Å": {"In6": "H125 1.73, N17 2.18, N16 2.20, N20 2.20", "H125": "In6 1.73"}, "bader_charges_e": {"In6": 1.39, "H125": -0.34}, "gap_eV": {"r²SCAN+rVV10": 1.37, "HSE06-D3(BJ)": 1.99}, "band_edges_from_the_vacuum_eV": {"r²SCAN+rVV10": {"highest_filled": -6.63, "lowest_empty": -5.27}, "HSE06-D3(BJ)": {"highest_filled": -7.07, "lowest_empty": -5.08}}, "dipole_e_Å": 0.76}, {"state": "the arriving gas", "is": "a molecule of BC₆H₁₅", "lengths_Å": {"B127–C128": 1.57}, "bonded_neighbours_Å": {"B127": "C142 1.57, C135 1.57, C128 1.57", "C128": "H133 1.09, H134 1.10, C129 1.54, B127 1.57"}, "bader_charges_e": {"B127": 2.05, "C128": -0.62}, "homo_lumo_gap_eV": {"r²SCAN+rVV10": 5.88, "HSE06-D3(BJ)": 6.75}}, {"state": "the path's start", "is": "a minimum", "energy_eV": -0.72, "lengths_Å": {"C128–H125": 2.34, "B127–C128": 1.6, "In6–H125": 1.82, "B127–In6": 3.16}, "bonded_neighbours_Å": {"In6": "H125 1.82, N17 2.17, N20 2.17, N16 2.18", "H125": "B127 1.50, In6 1.82", "B127": "H125 1.50, C128 1.60, C142 1.60, C135 1.65", "C128": "H133 1.09, H134 1.10, C129 1.53, B127 1.60"}, "bader_charges_e": {"In6": 1.47, "H125": -0.42, "B127": 1.92, "C128": -0.57, "sum over the atoms from the gas": -0.08}, "gap_eV": {"r²SCAN+rVV10": 1.37, "HSE06-D3(BJ)": 2.0}, "dipole_e_Å": 0.81, "other_bonds_since_the_reactants": "H125–B127 formed"}, {"state": "the saddle", "is": "a saddle", "energy_eV": 0.16, "lengths_Å": {"C128–H125": 1.4, "B127–C128": 1.86, "In6–H125": 2.28, "B127–In6": 2.49}, "angles_deg": {"B127–C128–H125": 44, "In6–H125–C128": 171}, "imaginary_wavenumber_per_cm": 810, "bonded_neighbours_Å": {"In6": "N17 2.21, N20 2.22, N16 2.22, B127 2.49", "H125": "B127 1.29, C128 1.40", "B127": "H125 1.29, C142 1.60, C135 1.63, C128 1.86, In6 2.49", "C128": "H134 1.09, H133 1.09, H125 1.40, C129 1.51, B127 1.86"}, "bader_charges_e": {"In6": 1.24, "H125": -0.34, "B127": 1.62, "C128": -0.21}, "gap_eV": {"r²SCAN+rVV10": 0.96, "HSE06-D3(BJ)": 1.42}, "dipole_e_Å": 1.26}, {"state": "the path's end", "is": "a minimum", "energy_eV": -0.45, "lengths_Å": {"C128–H125": 1.09, "B127–C128": 4.22, "In6–H125": 4.61, "B127–In6": 2.33}, "bonded_neighbours_Å": {"In6": "N17 2.21, N16 2.22, N20 2.23, B127 2.33", "H125": "C128 1.09", "B127": "C142 1.56, C135 1.57, In6 2.33", "C128": "H134 1.09, H133 1.09, H125 1.09, C129 1.52"}, "bader_charges_e": {"In6": 1.17, "H125": -0.02, "B127": 1.33, "C128": 0.05}, "gap_eV": {"r²SCAN+rVV10": 1.08, "HSE06-D3(BJ)": 1.63}, "dipole_e_Å": 1.17}, {"state": "the surface after the step", "is": "a minimum", "lengths_Å": {"B127–In6": 2.33}, "stiff_vibrations_per_cm": [1387, 1392, 2850, 2940, 2954, 2973], "bonded_neighbours_Å": {"In6": "N17 2.21, N16 2.22, N20 2.23, B127 2.33", "B127": "C142 1.56, C135 1.57, In6 2.33"}, "bader_charges_e": {"In6": 1.17, "B127": 1.34}, "gap_eV": {"r²SCAN+rVV10": 1.08, "HSE06-D3(BJ)": 1.62}, "band_edges_from_the_vacuum_eV": {"r²SCAN+rVV10": {"highest_filled": -5.78, "lowest_empty": -4.7}, "HSE06-D3(BJ)": {"highest_filled": -6.18, "lowest_empty": -4.56}}, "dipole_e_Å": 1.17}, {"state": "the leaving gas", "is": "a molecule of C₂H₆", "lengths_Å": {"C128–H125": 1.09}, "bonded_neighbours_Å": {"H125": "C128 1.09", "C128": "H125 1.09, H134 1.09, H133 1.09, C129 1.52"}, "bader_charges_e": {"H125": -0.02, "C128": 0.06}, "homo_lumo_gap_eV": {"r²SCAN+rVV10": 8.37, "HSE06-D3(BJ)": 8.77}}]}, "structures": {"about": "Positions in Å of the reacting groups and the atoms that hold them, with the vacuum along +z. The slab is periodic in its plane, so two bonded atoms may be printed a cell apart. The minima and saddles are r²SCAN+rVV10's.", "the path's start": "In6 4.09 3.56 17.32; N16 5.12 1.79 16.59; N17 2.04 3.56 16.63; N20 5.15 5.29 16.53; H125 4.31 3.71 19.12; B127 4.02 4.58 20.31; C128 5.30 4.19 21.19; C129 5.38 2.73 21.63; H130 6.32 2.52 22.15; H131 4.56 2.47 22.31; H132 5.33 2.05 20.77; H133 6.23 4.49 20.71; H134 5.23 4.82 22.09; C135 4.06 6.13 19.73; C136 4.21 7.21 20.80; H137 4.19 8.22 20.38; H138 3.42 7.15 21.54; H139 5.16 7.09 21.32; H140 4.95 6.19 19.08; H141 3.12 6.31 19.17; C142 2.61 3.97 20.74; C143 1.94 4.76 21.87; H144 1.63 5.75 21.54; H145 1.04 4.25 22.24; H146 2.61 4.89 22.73; H147 1.90 3.93 19.91; H148 2.74 2.93 21.06", "the saddle": "In6 4.08 3.57 17.51; N16 5.11 1.82 16.61; N17 2.05 3.54 16.64; N20 5.14 5.27 16.54; H125 5.03 3.60 19.58; B127 3.99 4.29 19.89; C128 5.40 3.67 20.93; C129 5.32 2.22 21.37; H130 6.20 1.96 21.95; H131 4.44 2.04 21.98; H132 5.29 1.54 20.51; H133 6.40 3.96 20.61; H134 5.11 4.36 21.72; C135 4.12 5.91 19.76; C136 4.34 6.73 21.04; H137 4.29 7.80 20.83; H138 3.59 6.50 21.80; H139 5.33 6.53 21.46; H140 4.97 6.15 19.10; H141 3.19 6.26 19.30; C142 2.69 3.57 20.49; C143 2.27 4.04 21.89; H144 1.91 5.07 21.86; H145 1.45 3.43 22.27; H146 3.08 4.00 22.62; H147 1.84 3.73 19.83; H148 2.83 2.49 20.50", "the path's end": "In6 4.07 3.58 17.48; N16 5.10 1.82 16.59; N17 2.05 3.53 16.58; N20 5.14 5.28 16.51; H125 6.95 3.50 21.08; B127 4.14 4.17 19.73; C128 7.63 3.13 21.84; C129 7.31 1.69 22.23; H130 8.00 1.32 22.99; H131 6.30 1.61 22.65; H132 7.37 1.03 21.37; H133 8.64 3.21 21.43; H134 7.58 3.80 22.70; C135 4.20 5.72 19.98; C136 4.84 6.30 21.25; H137 4.86 7.39 21.20; H138 4.28 6.01 22.14; H139 5.86 5.95 21.36; H140 4.69 6.21 19.12; H141 3.14 6.02 19.92; C142 3.97 3.03 20.78; C143 3.91 3.33 22.28; H144 3.10 4.02 22.51; H145 3.73 2.41 22.85; H146 4.84 3.76 22.64; H147 3.06 2.50 20.47; H148 4.76 2.29 20.57"}, "run_times": ["relaxations with the learned potential PET-MAD and D3(BJ) (126 atoms): 32 s on 8 vCPUs (Intel Xeon).", "search for the step's paths with the learned potential PET-MAD and D3(BJ), 2 runs (148 atoms): 2,242 to 4,182 s each on 16 vCPUs (AMD EPYC).", "r²SCAN+rVV10 relaxation in our DFT code, with the learned potential PET-MAD choosing the steps, 11 runs (126 to 148 atoms): 120 to 721 s each on 16 vCPUs (AMD EPYC, Intel Xeon).", "r²SCAN+rVV10 single point in our DFT code, with a search for lower electronic states, 14 runs (126 to 148 atoms): 179 to 915 s each on 16 vCPUs (AMD EPYC, AMD EPYC 9755, Intel Xeon).", "r²SCAN+rVV10 relaxation of a molecule in our DFT code, with the learned potential PET-MAD choosing the steps, 2 runs (8 to 22 atoms): 59 to 60 s each on 8 vCPUs (AMD EPYC, Intel Xeon).", "r²SCAN+rVV10 single point of a molecule in our DFT code, with a search for lower electronic states, 2 runs (8 to 22 atoms): 31 to 36 s each on 8 vCPUs (AMD EPYC, AMD EPYC 9755).", "r²SCAN+rVV10 search for saddles and their ends in our DFT code, with the learned potential PET-MAD choosing the steps (148 atoms): 2,131 s on 16 vCPUs (AMD EPYC).", "search for the lowest product with the learned potential PET-MAD and D3(BJ), 2 runs (148 atoms): 375 to 2,064 s each on 16 vCPUs (AMD EPYC, Intel Xeon).", "rev-vdW-DF2 single point in our DFT code, with a search for lower electronic states, 2 runs (126 to 140 atoms): 189 to 789 s each on 16 vCPUs (AMD EPYC, Intel Xeon).", "RPBE single point in our DFT code, with a search for lower electronic states, 2 runs (126 to 140 atoms): 146 to 343 s each on 16 vCPUs (AMD EPYC, Intel Xeon).", "HSE06-D3(BJ) single point in our DFT code, with a search for lower electronic states (140 atoms): 38 s on one H100.", "rev-vdW-DF2 single point of a molecule in our DFT code, with a search for lower electronic states, 2 runs (8 to 22 atoms): 24 to 31 s each on 8 vCPUs (AMD EPYC, AMD EPYC 9755).", "RPBE single point of a molecule in our DFT code, with a search for lower electronic states, 2 runs (8 to 22 atoms): 9 to 14 s each on 8 vCPUs (AMD EPYC, AMD EPYC 9755).", "HSE06-D3(BJ) single point of a molecule in our DFT code, with a search for lower electronic states, 2 runs (8 to 22 atoms): 20 to 42 s each on 8 vCPUs (AMD EPYC, AMD EPYC 9755).", "HSE06-D3(BJ) single point in our DFT code, with a search for lower electronic states (126 atoms): 2,280 s on 16 vCPUs (Intel Xeon).", "rev-vdW-DF2 single points on 4 structures in our DFT code, with a search for lower electronic states (148 atoms): 1,372 s on 16 vCPUs (AMD EPYC 9755).", "RPBE single points on 4 structures in our DFT code, with a search for lower electronic states (148 atoms): 1,316 s on 16 vCPUs (AMD EPYC 9755).", "HSE06-D3(BJ) single points on 4 structures in our DFT code, with a search for lower electronic states (148 atoms): 136 s on one H100.", "r²SCAN+rVV10 force constants by finite differences in our DFT code, 5 runs (126 to 148 atoms): 2,307 to 4,939 s each on 16 vCPUs (AMD EPYC 9755, Intel Xeon, Intel Xeon 6975P-C).", "r²SCAN+rVV10 force constants by finite differences in our DFT code, 2 runs (8 to 22 atoms): 203 to 631 s each on 8 vCPUs (AMD EPYC, AMD EPYC 9755)."]}